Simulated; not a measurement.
{"material": "amorphous Be₀.₈Ti₀.₂O₁.₂ on InGaAs₂", "family": "amorphous insulators on silicon, germanium and other cubic channels", "design": {"channel": "InGaAs2", "host": "Be", "guest": "Ti", "share": 0.2, "nitrogen": 0}, "what": "one periodic stack of amorphous Be₀.₈Ti₀.₂O₁.₂ and InGaAs₂(001), with two interfaces", "formula": "Be68Ga24In24Ti17As40O114", "method": "A stack is periodic, with two abrupt interfaces on InGaAs₂(001), and has no native oxide, interlayer, hydrogen or fixed charge. Both of the channel's faces end in Ga and In. The insulator has just enough extra anions to take the electrons of the faces' cut bonds. The channel is an unstrained, ordered cell of eight atoms, and not a random alloy. The insulator was melted and quenched between the faces by the learned potential PET-MAD, with every mass set to 25 u, under restraints that keep the channel whole, its back bonds free of anions, the anions apart and the film unpolarised. Then r²SCAN relaxed it for up to about eight steps at one k-point, with the channel's inner planes held, and lined up the two sides by the potentials at their atoms. The insulator's edges are medians over 6 cells of the glass alone, which PET-MAD quenched and r²SCAN relaxed. They are from PBE0 with 1/ε∞ of exact exchange, in one snapshot of PET-MAD's zero-point and 300 K vibrations. The channel's edges are HSE06's at r²SCAN's lattice, with the valence edge raised as spin–orbit coupling raises r²SCAN's. The code is our DFT code, but for the channel's lattice and spin–orbit shift and the glass's ε∞, which are VASP's.", "check_against_measurements": {"summary": "This method failed its check, against internal photoemission from one group on 12 channels and photoemission from seven groups on silicon. Between channels, a change in the insulator's conduction edge over the channel's valence edge was 0.68 eV off (root mean square), where 0.5 was allowed and predicting no change gives 0.70. A change of insulator was 0.69 eV off for electrons, against 0.64, and 0.87 for holes, against 0.92. Without silica, both were about twice as far off as predicting no change. Against internal photoemission, the conduction edges of insulators other than silica lay 0.5 eV too low on silicon, on average, and 0.5 eV too high on germanium. Barriers for holes were 0.7 eV too high on average, and Al₂O₃'s and HfO₂'s on silicon 0.9 to 2.3 eV too high. Nine of the alloy channels weren't compared, SiGe among them. The channel's gap, which the barrier for electrons subtracts, is unchecked, as are the density, the permittivity and the bonds.", "properties": {}}, "caveats": ["The potential feels no long-range field, and it sets where the ions near the interface end up, and so the interface's dipole. Melting eight pairs again in r²SCAN moved their mean barriers by up to 0.7 eV, and the standard errors leave that out.", "A stack has a gap if r²SCAN gives it over 0.3 eV at its one k-point. The others are averaged in, and the mean is unsound if they are the majority.", "By our own rule, a cell is partly crystallised if its cations' strongest Bragg peak is over half a perfect crystal's. Glassy ones have 0.15 to 0.4 of it, and some lie between.", "The hybrid's gaps of these glasses can miss those of real films by about 2 eV either way. Silica's is 9.9 eV against a measured 8.9 (Afanas'ev and Stesmans, 2000)."], "this_stack": {"electron_barrier_ev": 2.518, "hole_barrier_ev": 3.083, "r2scan_gap_at_one_k_point_ev": 1.512}, "mean_of_all_stacks": {"electron_barrier_ev": 2.353, "hole_barrier_ev": 3.252, "percent_with_a_gap": 100.0}, "partly_crystallised": false, "strongest_bragg_peak_of_the_cations": 0.136, "mean_atom_of_the_channel_faces": {"bonds_to_insulator_anions": 2.188, "bonds_to_insulator_cations": 0.188, "bonds_along_the_face": 0.0, "share_with_under_four_bonds": 0.0}, "largest_force_left_ev_angstrom": 0.104, "quench_ps": 14.7, "structure_from_learned_potential": {"lattice_angstrom": [[11.782, 0.0, 0.0], [0.0, 11.782, 0.0], [0.0, 0.0, 32.017]], "sites_fractional": [["Ga", 0.0151, 0.0318, 0.454], ["In", 0.3035, 0.2961, 0.4612], ["Ga", 0.9871, 0.4861, 0.454], ["In", 0.2368, 0.7634, 0.4593], ["Ga", 0.507, 0.0208, 0.4533], ["In", 0.7406, 0.2489, 0.464], ["Ga", 0.5092, 0.5165, 0.4601], ["In", 0.7295, 0.7262, 0.48], ["As", 0.127, 0.3739, 0.4165], ["As", 0.3881, 0.141, 0.4094], ["As", 0.1041, 0.878, 0.411], ["As", 0.3864, 0.6406, 0.4165], ["As", 0.6142, 0.3783, 0.415], ["As", 0.8813, 0.1391, 0.4128], ["As", 0.6185, 0.8652, 0.4205], ["As", 0.8801, 0.6403, 0.4187], ["Ga", 0.0035, 0.2527, 0.3674], ["In", 0.2505, 0.0032, 0.3683], ["Ga", 0.9945, 0.7479, 0.3673], ["In", 0.2545, 0.5074, 0.3693], ["Ga", 0.5071, 0.2569, 0.3657], ["In", 0.749, 0.9958, 0.371], ["Ga", 0.5048, 0.7565, 0.3689], ["In", 0.7545, 0.5049, 0.3708], ["As", 0.1151, 0.125, 0.322], ["As", 0.385, 0.375, 0.322], ["As", 0.1151, 0.625, 0.322], ["As", 0.385, 0.875, 0.322], ["As", 0.6151, 0.125, 0.322], ["As", 0.885, 0.375, 0.322], ["As", 0.6151, 0.625, 0.322], ["As", 0.885, 0.875, 0.322], ["Ga", 0.0, 0.0, 0.276], ["In", 0.25, 0.25, 0.276], ["Ga", 0.0, 0.5, 0.276], ["In", 0.25, 0.75, 0.276], ["Ga", 0.5, 0.0, 0.276], ["In", 0.75, 0.25, 0.276], ["Ga", 0.5, 0.5, 0.276], ["In", 0.75, 0.75, 0.276], ["As", 0.1151, 0.375, 0.23], ["As", 0.385, 0.125, 0.23], ["As", 0.1151, 0.875, 0.23], ["As", 0.385, 0.625, 0.23], ["As", 0.6151, 0.375, 0.23], ["As", 0.885, 0.125, 0.23], ["As", 0.6151, 0.875, 0.23], ["As", 0.885, 0.625, 0.23], ["Ga", 0.0, 0.25, 0.184], ["In", 0.25, 0.0, 0.184], ["Ga", 0.0, 0.75, 0.184], ["In", 0.25, 0.5, 0.184], ["Ga", 0.5, 0.25, 0.184], ["In", 0.75, 0.0, 0.184], ["Ga", 0.5, 0.75, 0.184], ["In", 0.75, 0.5, 0.184], ["As", 0.1151, 0.125, 0.138], ["As", 0.385, 0.375, 0.138], ["As", 0.1151, 0.625, 0.138], ["As", 0.385, 0.875, 0.138], ["As", 0.6151, 0.125, 0.138], ["As", 0.885, 0.375, 0.138], ["As", 0.6151, 0.625, 0.138], ["As", 0.885, 0.875, 0.138], ["Ga", 0.0044, 0.9942, 0.0938], ["In", 0.2573, 0.2434, 0.092], ["Ga", 0.0072, 0.4978, 0.0916], ["In", 0.2482, 0.752, 0.0911], ["Ga", 0.4999, 0.0061, 0.0922], ["In", 0.7471, 0.2493, 0.0914], ["Ga", 0.505, 0.495, 0.0944], ["In", 0.7579, 0.7442, 0.0904], ["As", 0.1296, 0.3748, 0.0486], ["As", 0.3912, 0.1321, 0.0383], ["As", 0.1131, 0.8795, 0.0435], ["As", 0.3888, 0.6145, 0.052], ["As", 0.6161, 0.3767, 0.043], ["As", 0.8844, 0.1146, 0.0497], ["As", 0.6231, 0.8872, 0.0505], ["As", 0.897, 0.6186, 0.0428], ["Ga", 0.9933, 0.2504, 0.0116], ["In", 0.2471, 0.0077, 0.9963], ["Ga", 0.991, 0.7566, 0.9937], ["In", 0.2631, 0.4974, 0.9984], ["Ga", 0.4771, 0.2917, 0.9927], ["In", 0.7759, 0.9751, 0.0006], ["Ga", 0.5231, 0.7346, 0.0158], ["In", 0.7727, 0.4779, 0.9984], ["Be", 0.5932, 0.1607, 0.7386], ["Be", 0.8351, 0.3906, 0.8712], ["O", 0.7199, 0.3151, 0.8917], ["Be", 0.0568, 0.0777, 0.8337], ["Be", 0.8701, 0.0921, 0.5324], ["Be", 0.2937, 0.9277, 0.915], ["Be", 0.9444, 0.7989, 0.7522], ["O", 0.3431, 0.8182, 0.7284], ["O", 0.4116, 0.1053, 0.8631], ["O", 0.6224, 0.1049, 0.6987], ["Be", 0.5581, 0.6786, 0.8062], ["O", 0.7436, 0.7689, 0.5933], ["O", 0.9047, 0.4467, 0.9103], ["O", 0.986, 0.8369, 0.5598], ["O", 0.1695, 0.7208, 0.8214], ["O", 0.8347, 0.6678, 0.9228], ["Ti", 0.2964, 0.4805, 0.742], ["O", 0.4519, 0.9796, 0.7851], ["O", 0.8729, 0.5562, 0.7958], ["Be", 0.8614, 0.3791, 0.7236], ["O", 0.0243, 0.0483, 0.6173], ["O", 0.0101, 0.4955, 0.5133], ["O", 0.189, 0.5683, 0.7586], ["O", 0.8186, 0.2223, 0.615], ["Be", 0.6623, 0.4483, 0.8995], ["O", 0.6322, 0.1236, 0.7846], ["O", 0.0564, 0.7308, 0.9386], ["O", 0.6513, 0.9688, 0.6213], ["Be", 0.9246, 0.8627, 0.8445], ["O", 0.1851, 0.0498, 0.8503], ["O", 0.3151, 0.4523, 0.6839], ["Be", 0.8486, 0.5963, 0.7483], ["Be", 0.4321, 0.8014, 0.6142], ["O", 0.4134, 0.5934, 0.7251], ["O", 0.4699, 0.2021, 0.7489], ["O", 0.9227, 0.3558, 0.8383], ["Be", 0.7527, 0.5376, 0.6795], ["Be", 0.0221, 0.9061, 0.6045], ["O", 0.836, 0.0221, 0.5736], ["Ti", 0.4801, 0.1285, 0.7995], ["O", 0.608, 0.0609, 0.8938], ["O", 0.2145, 0.9269, 0.7778], ["Ti", 0.7297, 0.2786, 0.5692], ["Ti", 0.7125, 0.9125, 0.5733], ["Be", 0.0421, 0.2938, 0.8518], ["Be", 0.1561, 0.048, 0.6018], ["O", 0.1666, 0.9215, 0.6934], ["Ti", 0.691, 0.7116, 0.9404], ["O", 0.1869, 0.5608, 0.8863], ["Be", 0.514, 0.5985, 0.8829], ["O", 0.3853, 0.3995, 0.9665], ["O", 0.3328, 0.1916, 0.5108], ["O", 0.8146, 0.2075, 0.524], ["Be", 0.9597, 0.0612, 0.7548], ["O", 0.3983, 0.4325, 0.4889], ["O", 0.8863, 0.5929, 0.6066], ["O", 0.2048, 0.8849, 0.51], ["O", 0.258, 0.4453, 0.5537], ["Be", 0.605, 0.5245, 0.5434], ["O", 0.1023, 0.4983, 0.9593], ["O", 0.5083, 0.7618, 0.775], ["Be", 0.3823, 0.4642, 0.5364], ["O", 0.6591, 0.678, 0.9936], ["Be", 0.5062, 0.8236, 0.929], ["Be", 0.8851, 0.0972, 0.6169], ["Be", 0.5512, 0.8843, 0.7812], ["Be", 0.1203, 0.8844, 0.7421], ["Be", 0.4796, 0.0191, 0.889], ["O", 0.2468, 0.0631, 0.9321], ["O", 0.5173, 0.2646, 0.9346], ["O", 0.8006, 0.0227, 0.9379], ["Ti", 0.1642, 0.8838, 0.8305], ["Ti", 0.0034, 0.9732, 0.6777], ["Be", 0.3166, 0.754, 0.9643], ["Be", 0.1224, 0.6416, 0.8568], ["Ti", 0.2508, 0.0425, 0.5069], ["Ti", 0.4966, 0.4475, 0.8248], ["O", 0.3932, 0.8911, 0.5789], ["O", 0.209, 0.0972, 0.5595], ["O", 0.9053, 0.3581, 0.985], ["Be", 0.3346, 0.9426, 0.7523], ["O", 0.5197, 0.2778, 0.8436], ["Be", 0.5133, 0.5785, 0.6035], ["Be", 0.1494, 0.6835, 0.7753], ["O", 0.8498, 0.4106, 0.4695], ["O", 0.8773, 0.8487, 0.9748], ["O", 0.2586, 0.0567, 0.6359], ["O", 0.9563, 0.3659, 0.757], ["O", 0.4052, 0.1859, 0.5913], ["Be", 0.2909, 0.1089, 0.8421], ["O", 0.8555, 0.0568, 0.6664], ["O", 0.9484, 0.0143, 0.506], ["Be", 0.6566, 0.6904, 0.6217], ["O", 0.9818, 0.933, 0.736], ["Be", 0.7266, 0.0289, 0.7741], ["Be", 0.2552, 0.3129, 0.7935], ["Be", 0.9056, 0.9046, 0.5292], ["O", 0.8459, 0.7203, 0.7333], ["Ti", 0.0976, 0.1058, 0.9171], ["O", 0.4051, 0.9772, 0.4976], ["Be", 0.9024, 0.9284, 0.9306], ["O", 0.0324, 0.1243, 0.7891], ["O", 0.6024, 0.3186, 0.6066], ["Be", 0.2499, 0.0244, 0.6831], ["Be", 0.3242, 0.1831, 0.6312], ["Be", 0.3163, 0.1814, 0.5578], ["O", 0.3247, 0.2109, 0.8137], ["O", 0.1635, 0.9008, 0.5951], ["O", 0.7068, 0.8675, 0.6993], ["O", 0.8944, 0.8524, 0.8899], ["O", 0.7057, 0.513, 0.9397], ["Be", 0.3862, 0.1629, 0.7133], ["O", 0.3647, 0.4196, 0.7923], ["Be", 0.4247, 0.528, 0.6813], ["O", 0.2035, 0.8582, 0.8864], ["O", 0.3363, 0.3619, 0.8822], ["Be", 0.6899, 0.9802, 0.9193], ["O", 0.1633, 0.6678, 0.5069], ["O", 0.6064, 0.5951, 0.4959], ["Be", 0.6071, 0.0806, 0.5245], ["Be", 0.7918, 0.3052, 0.6528], ["O", 0.9899, 0.6603, 0.8617], ["O", 0.8243, 0.2771, 0.6973], ["O", 0.6158, 0.1701, 0.5581], ["Ti", 0.1354, 0.7933, 0.5523], ["O", 0.7508, 0.5067, 0.865], ["Be", 0.9249, 0.427, 0.7992], ["O", 0.8261, 0.0806, 0.7499], ["Ti", 0.1383, 0.5474, 0.5457], ["Be", 0.1536, 0.6084, 0.9329], ["O", 0.2167, 0.3182, 0.7444], ["Ti", 0.6028, 0.2219, 0.8904], ["O", 0.2611, 0.6401, 0.9603], ["Be", 0.1929, 0.3889, 0.5945], ["O", 0.6248, 0.4662, 0.7997], ["O", 0.018, 0.1602, 0.8713], ["O", 0.527, 0.4656, 0.8919], ["O", 0.4272, 0.9135, 0.906], ["Be", 0.9422, 0.7281, 0.9022], ["Be", 0.1265, 0.8508, 0.9281], ["O", 0.0399, 0.9686, 0.9335], ["O", 0.5874, 0.9546, 0.5398], ["Be", 0.9152, 0.6629, 0.8228], ["O", 0.8803, 0.7872, 0.807], ["O", 0.7866, 0.8593, 0.5187], ["Be", 0.8135, 0.5441, 0.9091], ["O", 0.9727, 0.8581, 0.6474], ["O", 0.7417, 0.4343, 0.6474], ["O", 0.4771, 0.5192, 0.5601], ["Ti", 0.8358, 0.4741, 0.5221], ["Be", 0.9574, 0.487, 0.5962], ["Be", 0.7786, 0.508, 0.6063], ["Be", 0.4287, 0.3875, 0.9182], ["O", 0.5568, 0.6953, 0.9093], ["O", 0.6182, 0.1103, 0.4785], ["O", 0.6827, 0.9063, 0.7888], ["O", 0.1286, 0.3095, 0.8126], ["O", 0.3717, 0.2294, 0.6739], ["Be", 0.6076, 0.4293, 0.6316], ["O", 0.4418, 0.7853, 0.9712], ["O", 0.0793, 0.4544, 0.5926], ["O", 0.0721, 0.7604, 0.7509], ["Be", 0.8685, 0.1538, 0.7084], ["O", 0.1488, 0.6648, 0.5831], ["Ti", 0.7037, 0.9969, 0.6735], ["O", 0.6617, 0.5599, 0.5906], ["Be", 0.3038, 0.336, 0.6634], ["O", 0.2432, 0.8617, 0.9579], ["O", 0.6411, 0.8671, 0.9371], ["O", 0.8153, 0.5008, 0.7189], ["O", 0.1579, 0.0905, 0.4668], ["O", 0.0205, 0.9397, 0.8305], ["O", 0.6877, 0.6795, 0.8111], ["Be", 0.457, 0.9331, 0.5411], ["O", 0.1101, 0.3492, 0.8924], ["O", 0.328, 0.0481, 0.7195], ["Ti", 0.0191, 0.3847, 0.9385], ["Be", 0.3855, 0.2595, 0.8562], ["Be", 0.4222, 0.7213, 0.7412], ["Ti", 0.0723, 0.2565, 0.7591], ["O", 0.509, 0.5046, 0.6464], ["O", 0.4818, 0.605, 0.8363], ["Be", 0.5273, 0.222, 0.5892], ["Be", 0.8313, 0.6796, 0.5757], ["O", 0.2384, 0.3006, 0.6232], ["O", 0.0593, 0.2148, 0.9588], ["O", 0.5233, 0.7111, 0.6135], ["Be", 0.7586, 0.7482, 0.6976], ["O", 0.7125, 0.6563, 0.6673], ["O", 0.0078, 0.1488, 0.715], ["Be", 0.7256, 0.5514, 0.8189], ["Be", 0.2143, 0.4288, 0.8841], ["O", 0.3337, 0.828, 0.6455], ["O", 0.8562, 0.4121, 0.5764], ["Be", 0.2801, 0.8335, 0.6876], ["Be", 0.7479, 0.7904, 0.7967], ["O", 0.6888, 0.4058, 0.5307], ["Be", 0.2943, 0.9186, 0.6123], ["O", 0.8202, 0.6273, 0.5286]]}, "structure_after_r2scan": {"lattice_angstrom": [[11.782, 0.0, 0.0], [0.0, 11.782, 0.0], [0.0, 0.0, 32.017]], "sites_fractional": [["Ga", 0.0069, 0.0236, 0.4523], ["In", 0.2967, 0.2875, 0.4599], ["Ga", 0.9776, 0.4805, 0.4529], ["In", 0.233, 0.7569, 0.4583], ["Ga", 0.4979, 0.0141, 0.451], ["In", 0.7317, 0.2391, 0.4621], ["Ga", 0.5003, 0.5097, 0.4589], ["In", 0.7196, 0.7166, 0.4779], ["As", 0.1204, 0.3689, 0.4167], ["As", 0.3823, 0.1377, 0.4076], ["As", 0.0991, 0.8713, 0.4104], ["As", 0.383, 0.6384, 0.4156], ["As", 0.6084, 0.3735, 0.4145], ["As", 0.8771, 0.1359, 0.4115], ["As", 0.6132, 0.8601, 0.4195], ["As", 0.875, 0.6368, 0.4181], ["Ga", 0.0009, 0.2505, 0.3671], ["In", 0.2453, 0.9979, 0.3683], ["Ga", 0.9907, 0.7435, 0.3665], ["In", 0.2499, 0.503, 0.3698], ["Ga", 0.504, 0.2539, 0.3651], ["In", 0.7452, 0.9918, 0.3709], ["Ga", 0.5021, 0.7536, 0.3678], ["In", 0.7503, 0.5006, 0.3706], ["As", 0.1151, 0.125, 0.322], ["As", 0.385, 0.375, 0.322], ["As", 0.1151, 0.625, 0.322], ["As", 0.385, 0.875, 0.322], ["As", 0.6151, 0.125, 0.322], ["As", 0.885, 0.375, 0.322], ["As", 0.6151, 0.625, 0.322], ["As", 0.885, 0.875, 0.322], ["Ga", 0.0, 0.0, 0.276], ["In", 0.25, 0.25, 0.276], ["Ga", 0.0, 0.5, 0.276], ["In", 0.25, 0.75, 0.276], ["Ga", 0.5, 0.0, 0.276], ["In", 0.75, 0.25, 0.276], ["Ga", 0.5, 0.5, 0.276], ["In", 0.75, 0.75, 0.276], ["As", 0.1151, 0.375, 0.23], ["As", 0.385, 0.125, 0.23], ["As", 0.1151, 0.875, 0.23], ["As", 0.385, 0.625, 0.23], ["As", 0.6151, 0.375, 0.23], ["As", 0.885, 0.125, 0.23], ["As", 0.6151, 0.875, 0.23], ["As", 0.885, 0.625, 0.23], ["Ga", 0.0, 0.25, 0.184], ["In", 0.25, 0.0, 0.184], ["Ga", 0.0, 0.75, 0.184], ["In", 0.25, 0.5, 0.184], ["Ga", 0.5, 0.25, 0.184], ["In", 0.75, 0.0, 0.184], ["Ga", 0.5, 0.75, 0.184], ["In", 0.75, 0.5, 0.184], ["As", 0.1151, 0.125, 0.138], ["As", 0.385, 0.375, 0.138], ["As", 0.1151, 0.625, 0.138], ["As", 0.385, 0.875, 0.138], ["As", 0.6151, 0.125, 0.138], ["As", 0.885, 0.375, 0.138], ["As", 0.6151, 0.625, 0.138], ["As", 0.885, 0.875, 0.138], ["Ga", 0.0042, 0.9938, 0.0934], ["In", 0.2582, 0.2423, 0.0914], ["Ga", 0.0052, 0.4986, 0.0915], ["In", 0.2476, 0.7523, 0.091], ["Ga", 0.5001, 0.0055, 0.0918], ["In", 0.7453, 0.2498, 0.0908], ["Ga", 0.5046, 0.4936, 0.0937], ["In", 0.7577, 0.744, 0.0903], ["As", 0.1268, 0.3737, 0.049], ["As", 0.3889, 0.1293, 0.0363], ["As", 0.111, 0.877, 0.0425], ["As", 0.3833, 0.6106, 0.052], ["As", 0.6082, 0.371, 0.0416], ["As", 0.8817, 0.1124, 0.0497], ["As", 0.6208, 0.8848, 0.05], ["As", 0.8935, 0.6167, 0.0421], ["Ga", 0.9892, 0.2512, 0.0127], ["In", 0.2441, 0.0046, 0.994], ["Ga", 0.9872, 0.7545, 0.9931], ["In", 0.2556, 0.4949, 0.9974], ["Ga", 0.4663, 0.2888, 0.9898], ["In", 0.7736, 0.9732, 0.0001], ["Ga", 0.5168, 0.732, 0.0165], ["In", 0.765, 0.4757, 0.9988], ["Be", 0.5756, 0.149, 0.7355], ["Be", 0.8199, 0.382, 0.8716], ["O", 0.7019, 0.3074, 0.8912], ["Be", 0.0543, 0.0662, 0.8316], ["Be", 0.8583, 0.0811, 0.5304], ["Be", 0.2865, 0.9173, 0.9127], ["Be", 0.9326, 0.785, 0.7531], ["O", 0.3324, 0.7951, 0.7241], ["O", 0.4172, 0.0651, 0.8515], ["O", 0.6099, 0.0982, 0.695], ["Be", 0.5586, 0.6716, 0.8037], ["O", 0.7298, 0.7545, 0.5912], ["O", 0.8899, 0.4372, 0.9105], ["O", 0.9747, 0.8269, 0.557], ["O", 0.1538, 0.7113, 0.8193], ["O", 0.8248, 0.6602, 0.9233], ["Ti", 0.2949, 0.4619, 0.7447], ["O", 0.4454, 0.957, 0.7754], ["O", 0.8649, 0.5454, 0.7951], ["Be", 0.8445, 0.3675, 0.7222], ["O", 0.0105, 0.035, 0.6151], ["O", 0.9983, 0.4909, 0.512], ["O", 0.1885, 0.5514, 0.7607], ["O", 0.8037, 0.2103, 0.6133], ["Be", 0.6494, 0.4403, 0.9005], ["O", 0.6178, 0.1081, 0.7812], ["O", 0.0483, 0.7262, 0.9374], ["O", 0.6374, 0.9581, 0.6176], ["Be", 0.9167, 0.8537, 0.8434], ["O", 0.1867, 0.0366, 0.8418], ["O", 0.3023, 0.432, 0.6861], ["Be", 0.8299, 0.5849, 0.7485], ["Be", 0.4204, 0.7926, 0.6108], ["O", 0.4068, 0.5718, 0.7248], ["O", 0.4518, 0.1853, 0.7461], ["O", 0.9049, 0.3433, 0.8384], ["Be", 0.74, 0.5254, 0.6778], ["Be", 0.0099, 0.8955, 0.6013], ["O", 0.8232, 0.0108, 0.5713], ["Ti", 0.4668, 0.1019, 0.7954], ["O", 0.6001, 0.0534, 0.8935], ["O", 0.2021, 0.9037, 0.7726], ["Ti", 0.7163, 0.2675, 0.5671], ["Ti", 0.7003, 0.899, 0.5703], ["Be", 0.0262, 0.2831, 0.8516], ["Be", 0.1422, 0.0376, 0.5993], ["O", 0.152, 0.9016, 0.6897], ["Ti", 0.6809, 0.7047, 0.9405], ["O", 0.1731, 0.5604, 0.8862], ["Be", 0.5048, 0.5934, 0.8824], ["O", 0.3742, 0.3967, 0.9642], ["O", 0.3239, 0.1821, 0.5097], ["O", 0.8025, 0.1963, 0.5222], ["Be", 0.9455, 0.0443, 0.7523], ["O", 0.3891, 0.4245, 0.4868], ["O", 0.8736, 0.5801, 0.6049], ["O", 0.1935, 0.8779, 0.5081], ["O", 0.2457, 0.4326, 0.5512], ["Be", 0.5913, 0.5143, 0.5418], ["O", 0.0919, 0.4946, 0.9584], ["O", 0.5071, 0.7428, 0.769], ["Be", 0.3691, 0.455, 0.534], ["O", 0.6511, 0.6725, 0.9938], ["Be", 0.4979, 0.8159, 0.9299], ["Be", 0.8699, 0.0842, 0.6146], ["Be", 0.5473, 0.8665, 0.7731], ["Be", 0.1079, 0.8621, 0.7385], ["Be", 0.4797, 0.9984, 0.8848], ["O", 0.2376, 0.0605, 0.9284], ["O", 0.499, 0.2558, 0.932], ["O", 0.7941, 0.0168, 0.9371], ["Ti", 0.1582, 0.8763, 0.8281], ["Ti", 0.9881, 0.9558, 0.6754], ["Be", 0.3082, 0.7511, 0.9646], ["Be", 0.1086, 0.638, 0.8564], ["Ti", 0.2402, 0.0353, 0.505], ["Ti", 0.509, 0.4442, 0.8237], ["O", 0.3811, 0.8809, 0.5753], ["O", 0.1952, 0.0896, 0.5576], ["O", 0.8984, 0.3559, 0.986], ["Be", 0.3231, 0.921, 0.7477], ["O", 0.5035, 0.278, 0.8423], ["Be", 0.4933, 0.5701, 0.6017], ["Be", 0.138, 0.6683, 0.7738], ["O", 0.8419, 0.4009, 0.4677], ["O", 0.873, 0.8456, 0.9746], ["O", 0.2445, 0.0433, 0.6332], ["O", 0.9363, 0.3508, 0.7564], ["O", 0.3927, 0.1748, 0.5899], ["Be", 0.2926, 0.1013, 0.8436], ["O", 0.8406, 0.0419, 0.6637], ["O", 0.9367, 0.0046, 0.5037], ["Be", 0.6429, 0.6782, 0.6203], ["O", 0.9694, 0.916, 0.734], ["Be", 0.7144, 0.0152, 0.7706], ["Be", 0.2205, 0.2735, 0.792], ["Be", 0.8952, 0.8947, 0.5266], ["O", 0.8153, 0.7136, 0.7366], ["Ti", 0.0872, 0.1025, 0.9186], ["O", 0.394, 0.9675, 0.4944], ["Be", 0.895, 0.9219, 0.9296], ["O", 0.0164, 0.1083, 0.7868], ["O", 0.5894, 0.3109, 0.6032], ["Be", 0.235, 0.0053, 0.6796], ["Be", 0.3098, 0.1702, 0.6291], ["Be", 0.3034, 0.1723, 0.5565], ["O", 0.312, 0.2039, 0.8146], ["O", 0.1509, 0.8902, 0.5923], ["O", 0.6844, 0.8559, 0.6954], ["O", 0.8854, 0.8451, 0.889], ["O", 0.6943, 0.5054, 0.9402], ["Be", 0.369, 0.1445, 0.711], ["O", 0.3726, 0.4071, 0.7955], ["Be", 0.4108, 0.5073, 0.6805], ["O", 0.1949, 0.8505, 0.8845], ["O", 0.3187, 0.3689, 0.8794], ["Be", 0.6821, 0.9746, 0.9193], ["O", 0.1591, 0.6583, 0.5054], ["O", 0.5963, 0.5868, 0.4953], ["Be", 0.5968, 0.0701, 0.5222], ["Be", 0.7768, 0.2933, 0.6511], ["O", 0.9763, 0.6528, 0.8615], ["O", 0.8112, 0.2652, 0.6954], ["O", 0.6019, 0.1588, 0.5561], ["Ti", 0.1243, 0.783, 0.5497], ["O", 0.7383, 0.4997, 0.8652], ["Be", 0.9096, 0.4129, 0.7988], ["O", 0.8134, 0.0672, 0.7467], ["Ti", 0.1267, 0.537, 0.5437], ["Be", 0.1422, 0.6072, 0.9328], ["O", 0.2003, 0.2937, 0.7446], ["Ti", 0.5836, 0.2144, 0.8878], ["O", 0.2506, 0.6383, 0.9602], ["Be", 0.1801, 0.3775, 0.5921], ["O", 0.6325, 0.4587, 0.7955], ["O", 0.0177, 0.1476, 0.87], ["O", 0.5168, 0.4606, 0.8909], ["O", 0.4194, 0.9032, 0.9061], ["Be", 0.9312, 0.7212, 0.9021], ["Be", 0.1182, 0.8457, 0.9266], ["O", 0.0325, 0.9623, 0.9329], ["O", 0.5763, 0.9432, 0.5366], ["Be", 0.9065, 0.6546, 0.8218], ["O", 0.8787, 0.7788, 0.8043], ["O", 0.7763, 0.8492, 0.5168], ["Be", 0.8013, 0.5367, 0.9095], ["O", 0.9587, 0.8434, 0.6438], ["O", 0.7295, 0.4227, 0.6458], ["O", 0.4621, 0.5134, 0.5577], ["Ti", 0.8207, 0.4641, 0.5197], ["Be", 0.945, 0.4745, 0.5941], ["Be", 0.7672, 0.4948, 0.6045], ["Be", 0.4122, 0.3829, 0.9152], ["O", 0.5442, 0.688, 0.9103], ["O", 0.6094, 0.1021, 0.4765], ["O", 0.6762, 0.8915, 0.7822], ["O", 0.1045, 0.291, 0.811], ["O", 0.3539, 0.2129, 0.6723], ["Be", 0.5953, 0.4271, 0.626], ["O", 0.4331, 0.7826, 0.9725], ["O", 0.0671, 0.443, 0.5904], ["O", 0.0569, 0.7373, 0.7469], ["Be", 0.8532, 0.1405, 0.7058], ["O", 0.134, 0.6551, 0.581], ["Ti", 0.6865, 0.9866, 0.6701], ["O", 0.647, 0.542, 0.5901], ["Be", 0.2861, 0.3198, 0.6629], ["O", 0.2355, 0.8587, 0.9561], ["O", 0.6332, 0.8601, 0.9366], ["O", 0.803, 0.4913, 0.7175], ["O", 0.148, 0.0854, 0.4655], ["O", 0.0144, 0.9298, 0.83], ["O", 0.687, 0.6724, 0.8095], ["Be", 0.4457, 0.9225, 0.5375], ["O", 0.0941, 0.3467, 0.8906], ["O", 0.3136, 0.0277, 0.7155], ["Ti", 0.0081, 0.3809, 0.9383], ["Be", 0.3648, 0.3061, 0.8395], ["Be", 0.4146, 0.7019, 0.7382], ["Ti", 0.0499, 0.2384, 0.7556], ["O", 0.4904, 0.4927, 0.6435], ["O", 0.4856, 0.6003, 0.8347], ["Be", 0.5146, 0.2122, 0.587], ["Be", 0.82, 0.6674, 0.5743], ["O", 0.2239, 0.2896, 0.6216], ["O", 0.051, 0.2123, 0.9592], ["O", 0.5106, 0.701, 0.611], ["Be", 0.7343, 0.7367, 0.6974], ["O", 0.6975, 0.6439, 0.666], ["O", 0.9932, 0.133, 0.7121], ["Be", 0.7237, 0.5453, 0.8185], ["Be", 0.198, 0.4295, 0.8836], ["O", 0.3218, 0.8176, 0.6419], ["O", 0.8426, 0.4004, 0.574], ["Be", 0.268, 0.8144, 0.6839], ["Be", 0.7478, 0.7749, 0.7872], ["O", 0.6749, 0.3953, 0.5279], ["Be", 0.2817, 0.9083, 0.609], ["O", 0.8075, 0.617, 0.5273]]}, "definitions": "The barrier for holes is the channel's valence edge less the insulator's, and that for electrons is the insulator's conduction edge less the channel's. By our own rule, the glass's valence edge passes over one filled level for every 20 anions, which in oxides usually puts it 0.2 to 0.7 eV under the highest, and with nitrogen can put it further. Its conduction edge passes over up to as many empty levels that are spread over fewer than ten atoms.", "run_times": ["r²SCAN and HSE06 on the channel's crystal in our DFT code (8 atoms): 279 s on 16 vCPUs (AMD EPYC).", "melt, quench and vibrations of the glass with PET-MAD, 6 runs (132 atoms): 2,782 to 10,249 s each on 4 vCPUs (AMD EPYC).", "r²SCAN relaxation of the glass in our DFT code, 6 runs (132 atoms): 163 to 365 s each on 16 vCPUs (AMD EPYC, Intel Xeon).", "levels of the glass in our DFT code, once with HSE06 and twice with dielectric-dependent PBE0, 6 runs (132 atoms): 193 to 381 s each on 16 vCPUs (AMD EPYC).", "melt and quench of the insulator on the channel with PET-MAD, 10 runs (287 atoms): 1,102 to 2,551 s each on 16 vCPUs (AMD EPYC, Intel Xeon).", "r²SCAN relaxation of the stack in our DFT code, 10 runs (287 atoms): 243 to 424 s each on 16 vCPUs (AMD EPYC, Intel Xeon)."]}